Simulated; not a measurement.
{"formula": "La4Bi2O9", "space_group": "P1", "property": "Bader charges", "method": {"name": "r²SCAN, with Bader's analysis of the density", "program": "our DFT code", "known_error": "In our tests on over 100 crystals, our DFT code's and VASP's mean charges of an element differed by 0.01 e in the median, and by about 0.3 e at most, in perchlorates, where our DFT code's match a calculation with all the electrons."}, "notes": ["Sites are numbered by element in the order of the structure's list, and are given only where an element's atoms differ by 0.05 e or more.", "A Bader charge is not an oxidation state: in a salt it's usually smaller, and in an alloy it also counts how the atoms share the space.", "Our own script averages the atoms' charges, and gives any maximum of the density on a bond between two like atoms of a non-metal or metalloid to those atoms.", "The values leave out spin–orbit coupling.", "The remaining notes are on the crystal's structure and ground state.", "With spin–orbit coupling a gap in r²SCAN is usually too narrow, so it needn't be nearer the real one than the gap without."], "caution": "The crystal's structure or ground state is in some doubt; see the notes after the results.", "structure": {"cell": {"a": 5.815, "b": 5.842, "c": 9.325, "alpha": 108.78, "beta": 93.94, "gamma": 92.45}, "sites": [["La", "1a", 0, 0, 0], ["La", "1a", 0.0092, 0.3597, 0.723], ["La", "1a", 0.0465, 0.6783, 0.3611], ["La", "1a", 0.5638, 0.4941, 0.0176], ["Bi", "1a", 0.4609, 0.8434, 0.7441], ["Bi", "1a", 0.6219, 0.0811, 0.3179], ["O", "1a", 0.1668, 0.598, 0.5796], ["O", "1a", 0.2702, 0.1703, 0.8591], ["O", "1a", 0.2928, 0.7077, 0.9003], ["O", "1a", 0.3832, 0.7468, 0.2599], ["O", "1a", 0.7608, 0.6578, 0.844], ["O", "1a", 0.7666, 0.1747, 0.8648], ["O", "1a", 0.8241, 0.8332, 0.1748], ["O", "1a", 0.837, 0.3302, 0.2028], ["O", "1a", 0.8519, 0.0498, 0.4926]], "relaxed_in": "r²SCAN", "starting_structure": "a calculated one from the Materials Project"}, "values": {"mean_charges_e": {"La": 2.13, "Bi": 1.78, "O": -1.34}, "charges_of_unlike_sites_e": {"Bi1": 1.83, "Bi2": 1.73, "O1": -1.37, "O2": -1.36, "O3": -1.33, "O4": -1.35, "O5": -1.33, "O6": -1.34, "O7": -1.31, "O8": -1.37, "O9": -1.31}, "mean_basin_volumes_Å3": {"La": 21.0, "Bi": 27.2, "O": 17.5}}, "ground_state": {"method": "r²SCAN", "program": "our DFT code", "energy_above_hull_meV_per_atom": 96, "magnetic_order": "none"}, "notes_on_the_results": {"notes": ["The remaining notes are on the crystal's structure and ground state.", "The crystal's relaxation moved far from the starting structure.", "Without spin–orbit coupling, a wide gap in r²SCAN of an oxide of Bi is typically within about 10% of the measured edge of absorption."]}, "run_times": {"this_property": ["Our DFT code, r²SCAN single point with Bader charges (15 atoms, 150 k-points): 16 s on 16 vCPUs (AMD EPYC)."]}}